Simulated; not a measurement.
{"formula": "CdBeTe2", "space_group": "I-42d", "property": "effective masses", "method": {"name": "r²SCAN+rVV10 without spin–orbit coupling or phonons, as the bare bands' conductivity masses, averaged over each edge's carriers at 300 K", "program": "The DFT code and BoltzTraP2 26.3.1", "known_error": "In our tests against HSE06 with spin–orbit coupling, r²SCAN's mean masses were 8% off for the electrons of 12 semiconductors and 13% off for the holes of nine, which were mostly too light."}, "notes": ["A carrier's mass is the harmonic mean over directions.", "The distance to the next band is the least at one k-point, among the states within 0.1 eV of the edge.", "Spin–orbit coupling on its heavy atoms can change the masses markedly.", "Coordinates of k are in the reciprocal axes of the conventional cell.", "The remaining notes are on the crystal's structure and ground state.", "The gap in r²SCAN+rVV10 is typically 20 to 30% too narrow, by our tests.", "With spin–orbit coupling a gap in r²SCAN+rVV10 is usually too narrow, so it needn't be nearer the real one than the gap without."], "caution": "Some of these results are doubtful; see the notes after them.", "values": {"electron_mass_mₑ": 0.38, "electron_masses_by_direction_mₑ": {"in the ab plane": 0.28, "along c": 1.1}, "electron_density_of_states_mass_mₑ": 0.68, "effective_density_of_conduction_states_at_300_K_per_cm3": 1.4e+19, "conduction_bottom_at": "near k = (0, 0, 0.27)", "distance_to_the_next_conduction_band_eV": 0.0, "hole_mass_mₑ": 0.53, "hole_masses_by_direction_mₑ": {"in the ab plane": 0.54, "along c": 0.51}, "hole_density_of_states_mass_mₑ": 0.82, "effective_density_of_valence_states_at_300_K_per_cm3": 1.9e+19, "valence_top_at": "Γ", "distance_to_the_next_valence_band_eV": 0.0}, "structure": {"cell": {"a": 6.14, "c": 11.779}, "sites": [["Cd", "4a", 0, 0, 0], ["Be", "4b", 0, 0, 0.5], ["Te", "8d", 0.3003, 0.25, 0.125]], "relaxed_in": "r²SCAN+rVV10", "starting_structure": "a calculated one from the Alexandria database"}, "ground_state": {"method": "r²SCAN+rVV10", "program": "dft", "energy_above_hull_meV_per_atom": 18, "magnetic_order": "none"}, "notes_on_the_results": {"notes": ["HSE06 puts the conduction bottom at Γ, so the electrons' masses may differ from these."]}, "run_times": {"this_property": ["r²SCAN+rVV10 single point with band energies, 2 runs (8 atoms, 75 k-points): 18 s (bands at 1 k-point) and 37 s (bands at 30 k-points) on 4 vCPUs.", "r²SCAN+rVV10 single point with band energies, 5 runs (8 atoms, 75 k-points): from 10 s (bands at 154 k-points) to 48 s (bands at 320 k-points) on 16 vCPUs, summing to 2.0 min.", "BoltzTraP2, band interpolation and Boltzmann transport (8 atoms, 6 bands, 658 irreducible k-points): 19 s on 4 vCPUs (AMD EPYC).", "Together these used 36 vCPU-minutes."]}}